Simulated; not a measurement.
{"formula": "SnS2", "space_group": "P-3m1", "property": "electronic permittivity and Born charges", "method": {"name": "HSE06 perturbation theory, with the ions held, on the structure from r²SCAN+rVV10", "program": "dft", "known_error": "In our tests of HSE06 on 19 crystals without moments, the electronic permittivity was typically 2% from the measured one, and at worst 35% too low."}, "notes": ["The indices and the reflectance, at normal incidence, hold well below the gap and above the vibrations, and the polarisability is by Clausius and Mossotti's relation. A single permittivity is a mean over directions, and the single index and the reflectance follow from the mean electronic permittivity. The principal indices are listed lowest first, and the birefringence is their spread.", "Tensors have x along a and y in the plane of a and b, and a Born tensor is that of the atom at its site's listed position, with a row for each direction of the field.", "The structure's stability wasn't tested in HSE06.", "The values leave out spin–orbit coupling.", "The remaining notes are on the crystal's structure and ground state.", "The gap in r²SCAN+rVV10 is typically 20 to 30% too narrow, by our tests."], "structure": {"cell": {"a": 3.661, "c": 5.965}, "sites": [["Sn", "1a", 0, 0, 0], ["S", "2d", "1/3", "2/3", 0.2455]], "relaxed_in": "r²SCAN+rVV10", "starting_structure": "a calculated one from the Materials Project"}, "values": {"electronic_permittivity": 6.45, "refractive_index": 2.54, "principal_refractive_indices": [2.202, 2.693, 2.693], "birefringence": 0.491, "reflectance_below_the_gap": 0.189, "electronic_polarisability_Å3_per_formula_unit": 10.7, "electronic_permittivity_tensor": [[7.25, 0, 0], [0, 7.25, 0], [0, 0, 4.85]], "born_charges_e": [{"site": "Sn", "mean": 3.95, "tensor": [[5.01, 0, 0], [0, 5.01, 0], [0, 0, 1.82]]}, {"site": "S", "mean": -1.97, "tensor": [[-2.51, 0, 0], [0, -2.51, 0], [0, 0, -0.91]]}]}, "measured": ["Measured: electronic permittivity 7.6 (in the basal plane, infrared reflectivity).", "Measured: electronic permittivity 5.7 (along c).", "Measured: electronic permittivity 5.7 (along c, infrared reflectivity).", "Measured: refractive index 2.16 (along c).", "Measured: refractive index 2.85 (in the basal plane).", "Measured: size of the birefringence 0.69 (CdI2 type, single crystal, at 690 nm)."], "ground_state": {"method": "r²SCAN+rVV10", "program": "dft", "energy_above_hull_meV_per_atom": 0, "magnetic_order": "none"}, "run_times": {"this_property": ["HSE06 single point (3 atoms, 75 k-points): 8 s on 16 vCPUs (AMD EPYC).", "HSE06 DFPT permittivity and Born charges with their ground state (3 atoms, 75 k-points, 600-point k-mesh for the field's response in a reduced basis, 32-point k-mesh for the exact exchange in that response): 3.2 min on 16 vCPUs (AMD EPYC).", "Together these used 53 vCPU-minutes."]}}